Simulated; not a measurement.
{"formula": "Ba3Sr3NbO8", "space_group": "R-3m", "property": "a calculation that gave no result", "of": {"calculation": "the spins' linear response", "settings": {"transition": "Curie", "functional": "r2SCAN"}}, "method": {"name": "the spins' linear response, for the crystal as relaxed in r²SCAN", "program": "dft"}, "notes": ["The remaining notes are on the crystal's structure and ground state.", "Without a U, r²SCAN can turn an insulating oxide or halide with moments into a metal.", "r²SCAN can give a metal moments that are too large, or that the real one lacks, and can choose the wrong order."], "caution": "The crystal's structure or ground state is in some doubt; see the notes after the results.", "structure": {"cell": {"a": 7.274, "c": 18.722}, "sites": [["Ba", "9d", 0.5, 0, 0.5], ["Sr", "9e", 0.5, 0, 0], ["Nb", "3a", 0, 0, 0], ["O", "6c", 0, 0, 0.2573], ["O", "18h", 0.1322, 0.8678, 0.0612]], "relaxed_in": "r²SCAN", "starting_structure": "a calculated one from the Alexandria database"}, "ground_state": {"method": "r²SCAN", "program": "dft", "energy_above_hull_meV_per_atom": 90, "magnetic_order": "ferromagnetic", "kind_of_order_is_decided_in_this_method": false}, "notes_on_the_results": {"notes": ["The calculation in r²SCAN gave no ordering temperature. The response couldn't be completed, as happens where a moment dies on the finer mesh or the state is unstable, so there are no values.", "The remaining notes are on the crystal's structure and ground state.", "The magnetic order is undecided, since no order with opposed spins was tried.", "The ground state's Fermi level lies about 1.0 eV above a gap of about 2.8 eV, with 1 electron between them for every 15 atoms."]}, "run_times": {"this_calculation": ["r²SCAN single point (15 atoms, 4×4×4 k-mesh, spin-polarised, light settings): 20 s on 4 vCPUs (AMD EPYC).", "r²SCAN single point with exchange couplings, stopped by an error (15 atoms, 7×7×7 k-mesh, spin-polarised): 64 s on 16 vCPUs (AMD EPYC).", "Together these used 18 vCPU-minutes."]}}